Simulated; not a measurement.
{"film": "hydrogenated amorphous silicon carbonitride (SiCN:H) with 21% H", "guest": "Pt", "charge": "0", "method": "Plane-wave PAW DFT in our DFT code, at Γ, in fixed periodic cells with one added atom of the guest. Many starts were proposed by a learned potential, and r²SCAN found every structure here, with a cutoff of 330 eV, coarse grids and a held total spin. Energies are single points at those structures, with a free spin and the program's search for lower electronic states, in r²SCAN, r²SCAN+rVV10 and PBEsol at 570 eV, and in HSE06 and DD-PBE0 at 510 eV. (The cutoffs are smooth, and the program's warnings quote their upper ends, 10% higher.) Another method may prefer another site, spin or path than r²SCAN's. DD-PBE0 is PBE0 with 1/ε∞ of exact exchange, here 0.23. A full shell with a wide gap was tested for a magnetic state only in r²SCAN. There is no spin–orbit coupling, and no thermal or zero-point term. A cell's highest filled and lowest empty Kohn–Sham levels are given where they lie at the guest, shifted for its images, which can put them outside the gap.", "cells": "The film is modelled by 5 periodic cells, with no surface, which were chosen from 12 for a low energy and a wide gap. Each was built from chosen groups, with no dangling bond, by Wooten, Winer and Weaire's bond switching on our own rough springs, at a chosen 2.35 g/cm³, so its chemistry is assumed, and a deposited film has more defects. The learned potential PET-MAD-S 1.6 then relaxed each, with or without a brief anneal, and kept whichever of 60 or more local disturbances lowered it, and r²SCAN+rVV10 relaxed it to zero stress. This record uses 2 of them. Once relaxed, the first has one twofold N.", "check_against_measurements": "This film and charge haven't been checked. In the method's main check, which it missed, singly charged ions' barriers in SiO₂ and As₂Se₃ were about a quarter too low. Six looser comparisons were from 56% too low to 31% too high, and four disputed or doubtful measurements were missed by factors of 2 to 9.", "known_errors": "Cells' barriers scatter by a median 21% of their mean. A missed chain leaves a barrier too high, and a missed site too low. Searched twice as hard from another seed, 11 barriers under 2.8 eV moved by a mean of 7% (37% at worst). Higher ones are usually too high: 11 moved by a mean of 12% (39% at worst), mostly downwards. The RPA, at r²SCAN's structures, differed from 113 full shells' barriers by a mean of 4%, and VASP's r²SCAN from 14 barriers by 1%. In cells four times as large, 9 barriers at charge +1 moved by a mean of 1.4%, and 3 other saddles weren't found again. Real films have rarer and deeper traps, and other defects, than a few small cells do.", "film_alone": {"atoms_in_a_cell": {"Si": 46, "N": 32, "C": 26, "H": 28}, "density_g_per_cm3": 2.51, "r²SCAN_permittivity_at_Γ_as_a_median_of_three_cells": {"static": 7.48, "optical": 4.29}, "gap_at_Γ_eV": {"r²SCAN": 3.16, "r²SCAN+rVV10": 3.14, "PBEsol": 2.68, "HSE06": 3.91, "DD-PBE0": 4.5}, "flaws_summed_over_these_cells": {"N with 2 bonds": 1, "C with 5 bonds": 1, "Si with 5 bonds": 1, "N with 4 bonds": 1}}, "definitions": "A cell's barrier is the highest top on the lowest chain of hops found that takes the guest from its lowest site to a site at least 10 Å away, and counts from the lowest site. The search, in r²SCAN, pulled the guest from the low sites in many directions, ran elastic bands between some of them, converged the saddles that mattered, and relaxed to both sides of each. The other methods were run only at the first site and r²SCAN's one or two highest tops, so they can miss their own highest. It's that atom's own barrier, with no field and no other defect. The charge is the whole cell's, and the barrier has no correction for its images. The film's strain energy is that of its atoms as they stand, with the guest taken away, over the untouched film. Its lasting change compares the last site with the first, each emptied and relaxed. Two of the film's atoms count as bonded up to 0.33 Å over their covalent radii's sum, unless both are Si, Ge, B or P and they share two or more N, O or C neighbours. A bond is listed as broken or made only if their distance also changes by over 0.5 Å, and a metal's contacts with metals, Si or Ge aren't listed.", "this_charge's_mean_energy_over_the_stablest_at_mid-gap_eV": {"r²SCAN": 0.0, "HSE06": 0.0}, "mean_barrier_eV": {"r²SCAN": 3.25, "r²SCAN+rVV10": 3.22, "PBEsol": 2.9, "HSE06": 3.1, "DD-PBE0": 3.11}, "methods_spread_percent_of_r²SCAN's": 11, "methods_agree_on_the_cells'_order": true, "rates": {"about": "log₁₀ of the rate a second of such a move, from each method's mean barrier, with an assumed prefactor of 10¹³ a second, no field, and the film and the charge unchanged. An error of 0.2 eV is 1.5 powers of ten at 400 °C.", "100 °C": {"r²SCAN": -30.9, "r²SCAN+rVV10": -30.5, "PBEsol": -26.2, "HSE06": -28.9, "DD-PBE0": -29.0, "r²SCAN's_slowest_and_fastest_cells": [-45.2, -16.5]}, "400 °C": {"r²SCAN": -11.3, "r²SCAN+rVV10": -11.1, "PBEsol": -8.7, "HSE06": -10.2, "DD-PBE0": -10.3, "r²SCAN's_slowest_and_fastest_cells": [-19.3, -3.3]}}, "by_cell": {"cell 1": {"search": "8 paths that a learned potential proposed, 423 pulls (153 of them drawing together atoms of the film that had lost a bond) and 18 bands met 229 sites and 73 converged saddles, in 20,827 force calls, of which the last 3,678 gained little or nothing.", "barrier_eV": {"r²SCAN": 2.18, "r²SCAN+rVV10": 2.17, "PBEsol": 1.99, "HSE06": 2.18, "DD-PBE0": 2.18}, "r²SCAN": {"lowest_site": {"film's_bonds_changed": {"broken": {"Si–C": 3, "Si–N": 2, "Si–H": 2}, "made": {"Si–N": 3, "Si–C": 2, "Si–H": 1}}, "neighbours_Å": "H 1.55, Si 2.19, N 2.21", "guest's_Bader_charge_e": -0.66, "cell's_moment_μB": 0, "highest_filled_level": {"over_the_film's_valence_edge_eV": -0.11, "share_on_the_guest": 0.53}, "film's_strain_energy_eV": 0.09, "atoms_within_3.6_Å_of_the_guest_xyz": "H -0.05 -1.46 -0.52; Si 0.26 -1.12 1.87; N 0.04 2.18 0.36; H 2.37 -0.60 -0.13; H 0.43 2.39 -0.57; H -0.92 -0.53 -2.41; C 1.49 0.15 2.82; N -1.39 -1.40 2.59; H 1.22 -1.71 -2.50; N 3.26 -0.45 0.35; N -3.09 0.54 1.28; Si -1.66 3.01 0.23; H -1.86 -2.79 -0.82; H -0.23 -3.38 -0.73; Si 1.36 2.95 1.47"}, "highest_top": {"distance_from_the_lowest_site_Å": 5.5, "film's_bonds_changed_since_then": {"broken": {"C–H": 1}, "made": {"Si–H": 1}}, "neighbours_Å": "H 1.54, H 1.92, C 2.04, H 2.06, H 2.23", "guest's_Bader_charge_e": 0.01, "cell's_moment_μB": 0, "lowest_empty_level": {"over_the_film's_valence_edge_eV": 2.64, "share_on_the_guest": 0.18}, "film's_strain_energy_eV": 1.41, "atoms_within_3.6_Å_of_the_guest_xyz": "H 0.97 0.00 1.20; H 0.75 1.73 -0.36; C 0.47 -1.94 -0.42; H -1.29 -0.46 -1.54; H -0.98 1.85 -0.77; H -0.62 -1.43 1.85; Si -0.32 -1.62 -2.00; Si 2.26 -1.45 -0.65; N -1.92 2.05 -0.43; H 2.15 0.88 -1.74; Si 0.96 2.59 0.88; N -0.37 2.29 2.00; H -2.17 0.30 2.30; N -0.34 -2.35 2.19; C 2.76 -0.01 -1.86; Si -1.98 2.37 1.30; Si 0.07 -3.29 0.77; H -3.36 0.14 -0.36; H 0.20 1.79 -2.99; C 0.57 -0.85 -3.43"}, "hops": [{"top_eV": 1.2, "neighbours_at_the_top_Å": "H 1.70, N 2.12, N 2.40, Si 2.60", "next_site_eV": 0.13, "neighbours_there_Å": "N 1.98, Si 2.22, N 2.23", "guest_moves_Å": 1.5, "film's_largest_move_Å": 1.0}, {"top_eV": 1.24, "neighbours_at_the_top_Å": "H 1.70, N 2.24, N 2.25", "next_site_eV": 0.1, "neighbours_there_Å": "H 1.54, Si 2.20, N 2.26", "guest_moves_Å": 2.9, "film's_largest_move_Å": 1.4, "lesser_sites_passed": 2}, {"top_eV": 2.09, "neighbours_at_the_top_Å": "C 2.13, H 2.14, C 2.32, Si 2.38, Si 2.50", "next_site_eV": 0.69, "neighbours_there_Å": "H 1.64, C 2.03, Si 2.36", "guest_moves_Å": 3.7, "film's_largest_move_Å": 1.8, "lesser_sites_passed": 2}, {"top_eV": 2.18, "neighbours_at_the_top_Å": "H 1.54, H 1.92, C 2.04, H 2.06, H 2.23", "next_site_eV": 1.12, "neighbours_there_Å": "H 1.57, H 1.75, C 2.13, N 2.24", "guest_moves_Å": 3.0, "film's_largest_move_Å": 1.8, "lesser_sites_passed": 3}, {"top_eV": 2.12, "neighbours_at_the_top_Å": "H 1.66, H 1.95, N 2.18, Si 2.27", "next_site_eV": 0.15, "neighbours_there_Å": "H 1.78, C 2.05, Si 2.40, Si 2.50", "guest_moves_Å": 3.5, "film's_largest_move_Å": 1.3, "lesser_sites_passed": 4}, {"top_eV": 1.44, "neighbours_at_the_top_Å": "N 1.98, N 2.19, Si 2.36, Si 2.42, C 2.60", "next_site_eV": 1.41, "neighbours_there_Å": "N 1.97, N 2.11, Si 2.32, Si 2.55", "guest_moves_Å": 2.7, "film's_largest_move_Å": 1.0, "lesser_sites_passed": 1}], "film's_bonds_changed_at_the_end": {"made": {"Si–H": 1}}, "lasting_change_in_the_film_eV": 0.0}}, "cell 2": {"search": "5 paths that a learned potential proposed, 1063 pulls (154 of them drawing together atoms of the film that had lost a bond) and 28 bands met 255 sites and 82 converged saddles, in 40,143 force calls, of which the last 14,645 gained little or nothing.", "barrier_eV": {"r²SCAN": 4.31, "r²SCAN+rVV10": 4.27, "PBEsol": 3.8, "HSE06": 4.02, "DD-PBE0": 4.03}, "r²SCAN": {"lowest_site": {"film's_bonds_changed": {"broken": {"Si–N": 2, "Si–C": 1, "Si–H": 1}, "made": {"N–H": 1}}, "neighbours_Å": "Si 2.36, Si 2.36, Si 2.36, C 2.46", "guest's_Bader_charge_e": -1.19, "cell's_moment_μB": 0, "highest_filled_level": {"over_the_film's_valence_edge_eV": 0.19, "share_on_the_guest": 0.19}, "lowest_empty_level": {"over_the_film's_valence_edge_eV": 1.99, "share_on_the_guest": 0.27}, "film's_strain_energy_eV": 1.5, "atoms_within_3.6_Å_of_the_guest_xyz": "Si 2.24 -0.62 -0.37; Si -0.93 0.21 -2.16; Si -1.03 -1.34 1.65; C 1.75 -1.18 1.26; H -1.93 1.33 1.12; H 0.41 0.50 2.77; N 0.82 0.22 -2.81; H -2.99 0.71 -0.14; N 0.20 -3.11 -0.25; C -2.86 1.50 0.59; H 1.51 2.14 2.05; Si 1.04 -2.89 1.30; H -0.18 2.24 2.46; N 2.33 -1.91 -1.51; N -2.33 -2.34 0.88; N -1.54 -1.36 -2.74; H 1.52 3.01 -0.69; C 3.43 0.78 -0.57"}, "highest_top": {"distance_from_the_lowest_site_Å": 6.5, "film's_bonds_changed_since_then": {"broken": {"N–H": 1}, "made": {"Si–N": 2, "Si–C": 1, "Si–H": 1}}, "neighbours_Å": "N 2.09, N 2.36, Si 2.44, Si 2.52, C 2.53", "guest's_Bader_charge_e": -0.29, "cell's_moment_μB": 0, "highest_filled_level": {"over_the_film's_valence_edge_eV": 0.72, "share_on_the_guest": 0.5}, "film's_strain_energy_eV": 0.5, "atoms_within_3.6_Å_of_the_guest_xyz": "N 2.03 0.52 0.07; N -1.34 0.49 1.88; Si 0.49 -2.32 -0.57; Si -0.98 -1.23 1.96; C -1.23 -2.18 0.39; Si 1.87 1.88 -0.98; N 2.03 -2.08 0.35; Si 2.13 1.06 1.77; C 0.13 -2.00 -2.39; N 0.55 -1.37 2.79; Si 3.08 -0.96 -0.38; C 1.29 1.31 -2.68; H 0.25 1.63 -2.86; Si -2.91 0.87 1.41; C 0.77 1.80 2.76; Si 2.05 -1.73 2.07; N 1.23 3.23 0.02; Si 1.46 -0.65 -3.08; Si -2.99 -1.83 -0.12"}, "hops": [{"top_eV": 2.92, "neighbours_at_the_top_Å": "C 2.20, Si 2.35, Si 2.37, Si 2.46", "next_site_eV": 0.6, "neighbours_there_Å": "H 1.71, C 2.22, Si 2.34, Si 2.39", "guest_moves_Å": 0.2, "film's_largest_move_Å": 3.5, "lesser_sites_passed": 2}, {"top_eV": 3.21, "neighbours_at_the_top_Å": "H 1.51, N 2.11, H 2.22, Si 2.39", "next_site_eV": 2.34, "neighbours_there_Å": "H 1.66, N 2.03, H 2.22, Si 2.34", "guest_moves_Å": 2.2, "film's_largest_move_Å": 2.0, "lesser_sites_passed": 3}, {"top_eV": 4.3, "neighbours_at_the_top_Å": "N 1.97, H 1.98, Si 2.49", "next_site_eV": 2.78, "neighbours_there_Å": "N 2.01, Si 2.21, Si 3.04", "guest_moves_Å": 2.7, "film's_largest_move_Å": 1.0, "lesser_sites_passed": 1}, {"top_eV": 4.31, "neighbours_at_the_top_Å": "N 2.09, N 2.36, Si 2.44, Si 2.52, C 2.53", "next_site_eV": 2.39, "neighbours_there_Å": "H 1.57, H 2.09, Si 2.29, Si 2.53", "guest_moves_Å": 2.4, "film's_largest_move_Å": 2.0, "lesser_sites_passed": 10}, {"top_eV": 4.1, "neighbours_at_the_top_Å": "H 1.75, Si 2.28, N 2.28, C 2.36, Si 2.53", "next_site_eV": 3.39, "neighbours_there_Å": "C 2.12, H 2.22, Si 2.26, Si 2.30, Si 2.43, N 2.58", "guest_moves_Å": 3.1, "film's_largest_move_Å": 1.2, "lesser_sites_passed": 2}, {"top_eV": 4.25, "neighbours_at_the_top_Å": "Si 2.26, Si 2.30, Si 2.32, N 2.46, C 2.64, Si 3.01", "next_site_eV": 1.92, "neighbours_there_Å": "C 2.20, Si 2.29, Si 2.32, Si 2.33, Si 2.42", "guest_moves_Å": 1.5, "film's_largest_move_Å": 1.5, "lesser_sites_passed": 1}], "film's_bonds_changed_at_the_end": {"broken": {"Si–C": 3, "N–H": 1}, "made": {"Si–N": 2, "Si–C": 2, "C–H": 1}}, "lasting_change_in_the_film_eV": -0.08}}}, "doubts": ["Some of these results are doubtful; see the notes after them."], "notes_on_the_results": {"doubts": ["At the lowest site in cell 1, the guest binds to or undoes a flaw of the cell's own (C with 5 bonds, N with 2 bonds), which may hold some of the charge, and may be rarer in a real film.", "At the lowest site in cell 2, the guest binds to or undoes a flaw of the cell's own (N with 4 bonds, Si with 5 bonds), which may hold some of the charge, and may be rarer in a real film."]}, "run_times": ["further relaxations at one charge, in r²SCAN at the searches' cutoff, in our DFT code, 2 runs (133 atoms): 86 to 104 s each on one H100.", "a stretch of the search for hops, in r²SCAN at the searches' cutoff, in our DFT code, 6 runs (133 atoms): 385 to 3,993 s each on one H100.", "searches for saddles and their ends with a learned potential, and not DFT, 4 runs (133 atoms): 221 to 565 s each on one shared H100.", "saddles from proposed paths, in r²SCAN at the searches' cutoff, in our DFT code, 2 runs (133 atoms): 110 to 184 s each on one H100.", "bands that could complete a lower chain, in r²SCAN at the searches' cutoff, in our DFT code (133 atoms): 46 s on one H100.", "single points in r²SCAN, with the search for lower states, in our DFT code, 8 runs (132 to 133 atoms): 109 to 482 s each on 8 vCPUs (AMD EPYC 9755).", "single points in r²SCAN, then r²SCAN+rVV10, then PBEsol, with the search for lower states, in our DFT code, 6 runs (133 atoms): 141 to 206 s each on 8 vCPUs (AMD EPYC 9755).", "single points in HSE06, then DD-PBE0, with the search for lower states, in our DFT code, 6 runs (133 atoms): 27 to 40 s each on one H100.", "relaxations of the film with the guest taken out, in r²SCAN at the searches' cutoff, in our DFT code, 2 runs (132 atoms): 209 to 220 s each on 4 vCPUs (AMD EPYC 9755)."]}